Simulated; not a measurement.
{"formula": "CsSm2Ag3Te5", "space_group": "Cmcm", "property": "phonon spectrum", "method": {"name": "harmonic phonons by finite displacements in r²SCAN+rVV10", "program": "Our DFT code for the forces and phonopy 4.13 for the interpolation, with our own scripts for the force constants and sums", "known_error": "In our tests of r²SCAN on insulators without moments, the highest optical frequency at Γ, without any longitudinal shift, was typically 1.3% from the measured one (91 crystals) and the entropy at 298 K 1.2% (62), with nine in ten within about 6 and 4%, but one soft polar mode was 30% too low."}, "notes": ["The force constants are from frozen waves at 6 distinct wavevectors, on a superlattice that is at least 9 Å across.", "The LO–TO splitting is from Born charges and ε∞ found by perturbation theory in our DFT code with r²SCAN.", "The optical frequencies at Γ are without the shift of the longitudinal modes.", "On a superlattice under 10 Å across the displacements may be off by 5% or more, since it has few of the long waves on which they rest.", "The sums over the modes are given whether or not the crystal survives to each temperature, and leave out anharmonicity and thermal expansion.", "The sums also lack the part of the 4f electrons that are held in the core.", "An instability between the calculated wavevectors could be missed, as could a weak one to a uniform strain.", "The Debye temperature is that of a Debye spectrum with the same mean frequency, and can lie far from the usual one, which rests on the sound waves.", "The dispersion's lines are in the reciprocal axes of the conventional cell, and run from Γ up to the wave that doubles the primitive cell. A point with * is interpolated, which is least sure for the lowest branches, and can make a real mode imaginary. At ζ = 0 the longitudinal modes have their shift for that direction. On a superlattice under 10 Å across, a low mode with * can be off by half or more, as one was in our test of HfVGe.", "Wavevectors q are in the reciprocal axes of the conventional cell. After ≡ comes the shortest equivalent one.", "Our tests of these vibrations against measurement had no crystal with a partly filled 4f shell in the core.", "The values leave out spin–orbit coupling.", "The remaining notes are on the crystal's structure and ground state.", "Sm is calculated as trivalent, with its 4f electrons held in the core, so their moment and levels are left out. Its PAW file is pslibrary's, regenerated with an added f projector that was set by agreement with VASP.", "Sm's empty 4f level may really lie below the conduction band, and narrow the gap.", "r²SCAN+rVV10 puts Cu's and Ag's filled d levels too high, so such a compound's gap is typically 0.6 to 1.1 eV too narrow, and can close.", "With spin–orbit coupling a gap in r²SCAN+rVV10 is usually too narrow, so it needn't be nearer the real one than the gap without.", "The ground state's values with spin–orbit coupling are our DFT code's without it, plus the changes that VASP finds in r²SCAN, since our DFT code can't add it with our PAW files that hold 4f electrons in the core."], "caution": "The crystal's structure or ground state is in some doubt; see the notes after the results.", "structure": {"cell": {"a": 4.576, "b": 16.157, "c": 18.693}, "sites": [["Cs", "4c", 0, 0.058, 0.25], ["Ag", "4c", 0, 0.3405, 0.25], ["Ag", "8f", 0, 0.4153, 0.5295], ["Sm", "8f", 0, 0.1912, 0.5937], ["Te", "4c", 0, 0.7442, 0.25], ["Te", "8f", 0, 0.1736, 0.0727], ["Te", "8f", 0, 0.4395, 0.1204]], "relaxed_in": "r²SCAN+rVV10", "starting_structure": "a measured one from the Crystallography Open Database"}, "values": {"has_imaginary_modes": false, "highest_frequency_cm-1": 158, "optical_frequencies_at_gamma_cm-1": [24, 25, 30, 32, 39, 40, 40, 40, 42, 42, 50, 52, 53, 54, 54, 56, 59, 60, 62, 64, 64, 65, 67, 68, 73, 74, 75, 76, 79, 80, 81, 86, 88, 99, 100, 100, 100, 109, 110, 115, 116, 118, 120, 123, 123, 126, 128, 128, 128, 128, 129, 130, 130, 132, 133, 134, 136, 140, 141, 143, 143, 150, 153], "highest_longitudinal_frequency_at_gamma_cm-1": 158, "frequencies_at_zone_boundary_cm-1": {"q = (0, 0, 1/2)": [14, 14, 15, 15, 27, 27, 36, 36, 38, 38, 42, 42, 46, 46, 53, 53, 54, 54, 59, 59, 59, 59, 62, 62, 64, 64, 71, 71, 74, 74, 80, 80, 81, 81, 88, 88, 99, 99, 100, 100, 109, 109, 116, 116, 118, 118, 124, 124, 127, 127, 128, 128, 130, 130, 132, 132, 134, 134, 136, 136, 143, 143, 144, 144, 156, 156], "q = (1, 0, 0) ≡ (0, 1, 0)": [22, 27, 28, 31, 31, 34, 35, 36, 36, 39, 39, 45, 45, 48, 54, 54, 56, 60, 60, 61, 61, 61, 62, 64, 64, 68, 68, 69, 74, 74, 76, 77, 79, 83, 89, 91, 99, 99, 100, 100, 103, 107, 110, 113, 114, 119, 123, 124, 125, 127, 128, 128, 130, 130, 131, 132, 132, 136, 137, 143, 143, 144, 144, 149, 151, 154], "q = (1, 0, 1/2) ≡ (0, 1, 1/2)": [25, 25, 28, 28, 33, 33, 36, 36, 39, 39, 42, 42, 48, 48, 54, 54, 56, 56, 61, 61, 61, 61, 64, 64, 67, 67, 68, 68, 72, 72, 76, 76, 83, 83, 90, 90, 99, 99, 100, 100, 104, 104, 112, 112, 117, 117, 123, 123, 126, 126, 128, 128, 130, 130, 132, 132, 136, 136, 140, 140, 143, 143, 146, 146, 153, 153], "q = (1/2, 1/2, 0)": [33, 33, 35, 39, 40, 44, 44, 46, 47, 48, 50, 51, 55, 56, 56, 57, 58, 58, 60, 61, 62, 62, 63, 65, 68, 70, 73, 73, 78, 79, 81, 81, 89, 92, 92, 95, 103, 106, 106, 107, 107, 110, 113, 113, 121, 123, 125, 126, 126, 127, 127, 127, 129, 131, 132, 132, 134, 134, 137, 138, 141, 142, 142, 144, 146, 147], "q = (1/2, 1/2, 1/2)": [34, 34, 36, 36, 42, 42, 46, 46, 49, 49, 50, 50, 54, 54, 56, 56, 58, 58, 60, 60, 62, 62, 63, 63, 67, 67, 74, 74, 79, 79, 83, 83, 90, 90, 93, 93, 105, 105, 106, 106, 109, 109, 112, 112, 122, 122, 125, 125, 127, 127, 129, 129, 130, 130, 132, 132, 134, 134, 139, 139, 141, 141, 142, 142, 147, 147]}, "dispersion_cm-1": {"(ζ, 0, 0)": {"ζ = 0": [0, 0, 0, 24, 25, 30, 32, 39, 40, 40, 40, 42, 42, 50, 52, 53, 54, 54, 56, 59, 60, 62, 64, 64, 65, 67, 68, 73, 74, 75, 76, 79, 80, 81, 86, 88, 99, 100, 100, 109, 110, 114, 115, 116, 118, 120, 123, 123, 126, 128, 128, 128, 129, 130, 130, 132, 133, 134, 136, 140, 141, 141, 143, 150, 153, 154], "ζ = 1/2*": [33, 33, 37, 41, 41, 43, 45, 46, 46, 46, 49, 51, 54, 55, 57, 57, 57, 59, 59, 61, 61, 63, 65, 65, 67, 71, 73, 73, 78, 79, 80, 81, 89, 92, 92, 95, 103, 106, 106, 106, 107, 110, 112, 114, 121, 124, 125, 126, 127, 127, 127, 127, 129, 131, 132, 132, 134, 134, 137, 138, 141, 142, 142, 144, 146, 148], "ζ = 1": [22, 27, 28, 31, 31, 34, 35, 36, 36, 39, 39, 45, 45, 48, 54, 54, 56, 60, 60, 61, 61, 61, 62, 64, 64, 68, 68, 69, 74, 74, 76, 77, 79, 83, 89, 91, 99, 99, 100, 100, 103, 107, 110, 113, 114, 119, 123, 124, 125, 127, 128, 128, 130, 130, 131, 132, 132, 136, 137, 143, 143, 144, 144, 149, 151, 154]}, "(0, ζ, 0)": {"ζ = 0": [0, 0, 0, 24, 25, 30, 32, 39, 40, 40, 40, 42, 42, 50, 52, 53, 54, 54, 56, 59, 60, 62, 64, 64, 65, 67, 68, 73, 74, 75, 79, 80, 80, 83, 86, 88, 99, 100, 100, 101, 109, 110, 115, 116, 118, 120, 123, 123, 126, 128, 128, 128, 129, 130, 130, 132, 132, 133, 134, 140, 141, 143, 143, 149, 152, 153], "ζ = 1/2*": [15, 17, 26, 26, 29, 29, 33, 38, 39, 39, 40, 42, 46, 50, 52, 53, 54, 54, 59, 60, 60, 60, 62, 64, 64, 68, 68, 72, 74, 75, 77, 80, 81, 82, 87, 87, 99, 99, 100, 100, 106, 108, 112, 115, 116, 120, 123, 124, 126, 128, 128, 128, 130, 130, 130, 132, 132, 134, 136, 141, 143, 143, 146, 147, 151, 153], "ζ = 1": [22, 27, 28, 31, 31, 34, 35, 36, 36, 39, 39, 45, 45, 48, 54, 54, 56, 60, 60, 61, 61, 61, 62, 64, 64, 68, 68, 69, 74, 74, 76, 77, 79, 83, 89, 91, 99, 99, 100, 100, 103, 107, 110, 113, 114, 119, 123, 124, 125, 127, 128, 128, 130, 130, 131, 132, 132, 136, 137, 143, 143, 144, 144, 149, 151, 154]}, "(0, 0, ζ)": {"ζ = 0": [0, 0, 0, 24, 25, 30, 32, 39, 40, 40, 40, 42, 42, 50, 52, 53, 54, 54, 56, 59, 60, 62, 64, 64, 65, 67, 68, 73, 74, 75, 76, 80, 81, 81, 86, 88, 99, 100, 100, 101, 109, 110, 115, 116, 118, 120, 123, 126, 128, 128, 128, 128, 129, 130, 130, 132, 133, 134, 136, 138, 140, 143, 143, 150, 153, 158], "ζ = 1/4*": [7, 8, 14, 21, 22, 32, 35, 36, 38, 40, 41, 42, 43, 49, 52, 53, 53, 54, 57, 59, 59, 60, 61, 64, 65, 66, 70, 73, 73, 75, 77, 81, 81, 81, 86, 88, 99, 99, 100, 100, 109, 109, 116, 116, 118, 119, 124, 125, 127, 127, 129, 129, 130, 130, 131, 132, 133, 135, 136, 137, 141, 143, 143, 147, 154, 157], "ζ = 1/2": [14, 14, 15, 15, 27, 27, 36, 36, 38, 38, 42, 42, 46, 46, 53, 53, 54, 54, 59, 59, 59, 59, 62, 62, 64, 64, 71, 71, 74, 74, 80, 80, 81, 81, 88, 88, 99, 99, 100, 100, 109, 109, 116, 116, 118, 118, 124, 124, 127, 127, 128, 128, 130, 130, 132, 132, 134, 134, 136, 136, 143, 143, 144, 144, 156, 156]}}, "density_of_states": {"bin_width_cm-1": 10, "percent_of_modes": [0, 0, 2, 6, 10, 10, 10, 8, 6, 3, 5, 6, 12, 11, 8, 1]}, "mean_frequency_cm-1": 89, "mean_frequency_by_element_cm-1": {"Cs": 61, "Ag": 75, "Sm": 91, "Te": 103}, "debye_temperature_of_the_mean_frequency_K": 171, "widest_gap_cm-1": 0, "zero_point_energy_meV_per_atom": 16.6, "vibrational_free_energy_meV_per_atom": {"50 K": 15, "100 K": 6, "200 K": -27, "298 K": -72, "600 K": -255, "1000 K": -557}, "vibrational_entropy_J_per_K_mol_atoms": {"50 K": 10.3, "100 K": 23.2, "200 K": 39.1, "298 K": 48.8, "600 K": 66.1, "1000 K": 78.8}, "isochoric_heat_capacity_J_per_K_mol_atoms": {"50 K": 14.9, "100 K": 21.4, "200 K": 24.0, "298 K": 24.5, "600 K": 24.8, "1000 K": 24.9}, "isochoric_specific_heat_at_298_K_J_per_g_K": 0.193, "mean_on_site_force_constant_N_per_m": {"Cs": 31, "Ag": 44, "Sm": 85, "Te": 89}, "rms_displacement_along_one_axis_at_298_K_Å": {"Cs": 0.139, "Ag": 0.149, "Sm": 0.11, "Te": 0.11}, "rms_displacement_along_one_axis_at_0_K_Å": {"Cs": 0.048, "Ag": 0.051, "Sm": 0.039, "Te": 0.04}, "rms_displacement_by_axis_at_298_K_Å": {"Cs": {"a": 0.143, "b": 0.138, "c": 0.134}, "Ag": {"a": 0.142, "b": 0.148, "c": 0.156}, "Sm": {"a": 0.106, "b": 0.118, "c": 0.105}, "Te": {"a": 0.111, "b": 0.111, "c": 0.108}}}, "ground_state": {"method": "r²SCAN+rVV10", "program": "our DFT code", "energy_above_hull_meV_per_atom": 0, "magnetic_order_without_4f_moments": "none"}, "notes_on_the_results": {"notes": ["The zone's boundary is listed only where a wave doubles the cell. The softest mode there has 45% of its kinetic energy on Te, 23% on Ag and 23% on Sm, and moves the atoms mostly along a.", "The spectrum has no gap wider than 6 cm⁻¹.", "The remaining notes are on the crystal's structure and ground state.", "The ground state's band edges weren't searched for again with spin–orbit coupling, so its gap with that may be too wide."]}, "run_times": {"this_property": ["Our DFT code, r²SCAN+rVV10 single point, 91 runs: from 35 s (22 atoms, 56 k-points) to 4.9 min (44 atoms, 28 k-points) on 16 vCPUs, summing to 4.4 h.", "Our DFT code, r²SCAN DFPT permittivity and Born charges with their ground state (22 atoms, 40 k-points, 144-point k-mesh for the field's response in a reduced basis): 25 min on 16 vCPUs (Intel Xeon).", "phonopy, phonon spectrum and thermal properties from given force constants (22 atoms): 5 s on 4 vCPUs (AMD EPYC).", "phonopy, phonon density of states from given force constants (22 atoms): 2 s on 4 vCPUs (AMD EPYC).", "phonopy, phonon dispersion from given force constants (22 atoms): 2 s on 4 vCPUs (AMD EPYC).", "Together these used 77 vCPU-hours."]}}